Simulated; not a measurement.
{"series": "Splitting the dimer of BIZ2, in the gas", "what_changes": "the ligand Z", "about": "These values are gathered from the members' own records, and the series may have further members that aren't given here. A pair of members is compared in the methods that have both. The methods disagree on it if two put it in opposite orders, each by more than any stated margin, and it's otherwise too close to tell if one is within that margin. Signs are counted likewise. A percentage is null where the mean size is within the margin. Agreement between methods doesn't show that they're right.", "quantities": [{"quantity": "the reaction's enthalpy at 298 K, in kJ/mol", "methods_and_checks": ["Single points, in Gaussian bases, on PBE0-D3(BJ) structures, with shared vibrational and spin–orbit terms. CCSD(T) is in a triple-zeta basis, with MP2's correction to quadruple zeta. A member may never have been made. The check that follows covers only the members that are marked as within it. On 20 measured enthalpies of splitting dimers (halides of Li, Na, K, Al, Ga, In, Sn and Fe, and Al2Me6), ωB97M-V is off by a mean of 5 kJ/mol (3.1%), and passes the marks that were set beforehand."], "members": [{"member": "BH2I (Z = H)", "note": "The dimer is bridged by 2 H.", "ωB97M-V": 104.6, "PBE0-D3(BJ)": 127.1, "r²SCAN-D4": 118.1, "ωB97M(2)": 105.8, "CCSD(T)": 101.0}, {"member": "BMe2I (Z = Me)", "note": "The dimer is bridged by 2 I.", "ωB97M-V": 3.3, "PBE0-D3(BJ)": 17.0, "r²SCAN-D4": 6.2, "ωB97M(2)": 3.8, "CCSD(T)": 12.7}, {"member": "BCl2I (Z = Cl)", "note": "The lowest dimer found is a loose pair, with no bonded bridge.", "ωB97M-V": 12.3, "PBE0-D3(BJ)": 12.1, "r²SCAN-D4": 8.2, "ωB97M(2)": 10.4, "CCSD(T)": 11.0}], "agreement": {"margin": 4.0, "all methods": {"on_each_member's_sign": {"agree": 2, "disagree": 0, "too_close_to_tell": 1}, "on_each_pair's_order": {"agree": 2, "disagree": 1}}, "PBE0-D3(BJ) against ωB97M-V": {"on_each_member's_sign": {"agree": 2, "disagree": 0, "too_close_to_tell": 1}, "on_each_pair's_order": {"agree": 2, "disagree": 1}, "mean_difference": 12.0, "mean_absolute_difference_as_percent_of_the_mean_size": 30.3, "mean_absolute_difference_in_changes_between_members_as_percent_of_their_mean_size": 22.4}, "r²SCAN-D4 against ωB97M-V": {"on_each_member's_sign": {"agree": 2, "disagree": 0, "too_close_to_tell": 1}, "on_each_pair's_order": {"agree": 2, "disagree": 0, "too_close_to_tell": 1}, "mean_difference": 4.1, "mean_absolute_difference_as_percent_of_the_mean_size": 17.1, "mean_absolute_difference_in_changes_between_members_as_percent_of_their_mean_size": 17.4}, "ωB97M(2) against ωB97M-V": {"on_each_member's_sign": {"agree": 2, "disagree": 0, "too_close_to_tell": 1}, "on_each_pair's_order": {"agree": 3, "disagree": 0}, "mean_difference": -0.0667, "mean_absolute_difference_as_percent_of_the_mean_size": 3.0, "mean_absolute_difference_in_changes_between_members_as_percent_of_their_mean_size": 3.1}, "CCSD(T) against ωB97M-V": {"on_each_member's_sign": {"agree": 2, "disagree": 0, "too_close_to_tell": 1}, "on_each_pair's_order": {"agree": 2, "disagree": 0, "too_close_to_tell": 1}, "mean_difference": 1.5, "mean_absolute_difference_as_percent_of_the_mean_size": 11.9, "mean_absolute_difference_in_changes_between_members_as_percent_of_their_mean_size": 12.8}}}]}